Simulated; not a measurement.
{"formula": "LaMo2SbO9", "space_group": "C2/c", "property": "refractive index and optical absorption", "method": {"name": "r²SCAN by independent particles, moved to HSE06's gap, without excitons, local fields, phonons or spin–orbit coupling", "program": "dft", "known_error": "In our tests on 54 crystals with direct gaps over 1.2 eV, it missed the refractive index measured below the gap by 3% on average, while Abbe numbers were about a quarter too high, and absorption near the edge was often only half the measured."}, "notes": ["If p, d or f levels of Sb form a band edge, spin–orbit coupling mixes them, which can brighten a weak or forbidden transition, though not one that parity forbids, and can shrink the spread between polarisations. r²SCAN misplaces the f levels of La, so the transitions from or to them are unreliable.", "The onsets share the error of HSE06's gap. In our tests on 35 oxides of early transition metals to which it gave over 4 eV, HSE06's gap was always wider than the measured one, mostly an edge of absorption, by 1.0 eV on average.", "Coordinates of k are in the reciprocal axes of the conventional cell.", "The remaining notes are on the crystal's structure and ground state.", "In a wide-gap oxide of Ti, V, Nb, Ta, Mo or W, the gap in r²SCAN is typically 0 to 15% below the measured edge of absorption, by our tests."], "structure": {"cell": {"a": 13.22, "b": 14.628, "c": 11.025, "beta": 123.44}, "sites": [["La", "4e", 0, 0.1233, 0.25], ["La", "4e", 0, 0.676, 0.25], ["Mo", "8f", 0.1553, 0.1054, 0.0285], ["Mo", "8f", 0.2487, 0.1861, 0.6981], ["Sb", "8f", 0.1337, 0.4872, 0.5378], ["O", "8f", 0.0179, 0.4439, 0.5985], ["O", "8f", 0.0776, 0.0192, 0.9018], ["O", "8f", 0.0879, 0.2105, 0.9456], ["O", "8f", 0.1256, 0.2623, 0.2847], ["O", "8f", 0.1444, 0.0862, 0.1792], ["O", "8f", 0.1431, 0.1588, 0.5165], ["O", "8f", 0.1824, 0.2634, 0.7563], ["O", "8f", 0.1915, 0.4083, 0.9286], ["O", "8f", 0.202, 0.4189, 0.1944]], "relaxed_in": "r²SCAN", "starting_structure": "a calculated one from the Materials Project"}, "values": {"refractive_index_at_long_wavelengths": 1.99, "electronic_permittivity": 3.98, "refractive_index_at_589_nm": 2.05, "refractive_index_at_589_nm_by_polarisation": {"along b": 2.04, "at 58° from c": 2.04, "at 24° from a": 2.07}, "birefringence_at_long_wavelengths": 0.028, "birefringence_at_589_nm": 0.032, "abbe_number": 24, "onset_of_direct_absorption_at_1_per_μm_eV": 4.43, "onset_above_band_gap_eV": 0.11, "onset_of_direct_absorption_at_10_per_μm_eV": 4.64, "direct_absorption_at_589_nm_per_μm": 0, "efficiency_of_an_ideal_solar_cell_0.5_μm_thick_by_direct_absorption_percent": 0.0}, "ground_state": {"method": "r²SCAN", "program": "dft", "energy_above_hull_meV_per_atom": 0, "magnetic_order": "none"}, "notes_on_the_results": {"notes": ["Every transition is moved up by 0.79 eV, which makes the least direct gap 4.37 eV, as in HSE06. The band gap in HSE06 is 4.32 eV, and without phonons nothing is absorbed between the two.", "The transition across r²SCAN's least direct gap, at a point near k = (0.32, 0, 0.13), is forbidden or nearly so: its Kane energy 2|p|²/m is under 0.01 eV. The first transition at that point whose mean Kane energy is 1 eV or more lies 1.03 eV higher.", "Some polarisation reaches 1 per μm at 4.41 eV, and at 4.51 eV all of them do, a spread of 0.10 eV. The first polarisation lies along b and the last at 20° from c, 90° apart.", "Up to 11 eV, the mean ε₂, smoothed, has peaks of 5.9 at 5.9 eV and 4.9 at 8.1 eV."]}, "run_times": {"this_property": ["HSE06 single point with band energies (52 atoms, 9 k-points, bands at 7 k-points): 70 s on 32 vCPUs (AMD EPYC).", "r²SCAN single point with independent-particle optics, 2 runs (52 atoms, 3×3×3 k-mesh): 71 s (1 k-point for the optics, 185 empty bands) and 25 min (266 empty bands) on 16 vCPUs (AMD EPYC).", "Together these used 7.6 vCPU-hours."]}}